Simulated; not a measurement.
{"series": "Atoms on a site of Se, in monolayer WSe₂ under 4% biaxial tension", "what_changes": "what is put in", "about": "These values are gathered from the members' own records, and the series may have further members that aren't given here. A pair of members is compared in the methods that have both. The methods disagree on it if two put it in opposite orders, each by more than any stated margin, and it's otherwise too close to tell if one is within that margin. Signs are counted likewise. A percentage is null where the mean size is within the margin. Agreement between methods doesn't show that they're right.", "quantities": [{"quantity": "the neutral defect's formation energy, with every element from its own phase, in eV", "methods_and_checks": ["Plane-wave DFT, of single defects or pairs in free-standing monolayers, in cells of 72 to 252 sites at Γ, with no spin–orbit coupling. Each charge's lowest shape and spin was searched for, and charged cells are corrected to a lone defect. HSE06, r²SCAN+rVV10 and rev-vdW-DF2 are relaxed on their own lattices. The screened hybrid, whose exact exchange follows the sheet's screening, is a single point on HSE06's structure. X_Y is X on a site of Y, v a vacancy, ad an adatom and i an interstitial. The levels missed their lab check, by about 15% of the gap against 12 that were measured on substrates, and ordered those no better than chance. HSE06's type of doping was right in 24 of 26 cases. No formation energy was checked against a measurement."], "members": [{"member": "v_Se", "HSE06": 3.65, "r²SCAN+rVV10": 3.63, "rev-vdW-DF2": 3.35}, {"member": "H_Se", "HSE06": 3.07, "r²SCAN+rVV10": 3.06, "rev-vdW-DF2": 2.97}, {"member": "B_Se", "HSE06": 3.47, "r²SCAN+rVV10": 3.36, "rev-vdW-DF2": 3.25}, {"member": "C_Se", "HSE06": 3.45, "r²SCAN+rVV10": 3.26, "rev-vdW-DF2": 3.04}, {"member": "N_Se", "HSE06": 1.99, "r²SCAN+rVV10": 1.53, "rev-vdW-DF2": 1.37}, {"member": "O_Se", "HSE06": -0.72, "r²SCAN+rVV10": -1.11, "rev-vdW-DF2": -1.25}, {"member": "F_Se", "HSE06": 0.01, "r²SCAN+rVV10": -0.34, "rev-vdW-DF2": -0.2}, {"member": "Si_Se", "HSE06": 2.56, "r²SCAN+rVV10": 2.55, "rev-vdW-DF2": 2.37}, {"member": "P_Se", "HSE06": 1.45, "r²SCAN+rVV10": 1.36, "rev-vdW-DF2": 1.27}, {"member": "S_Se", "HSE06": -0.24, "r²SCAN+rVV10": -0.3, "rev-vdW-DF2": -0.36}, {"member": "Cl_Se", "note": "A carrier spreads over the cell, so this value depends on the cell's size. In r²SCAN+rVV10 it moves by +0.24 eV from Γ to the zone's boundary.", "HSE06": 1.32, "r²SCAN+rVV10": 0.86, "rev-vdW-DF2": 0.87}, {"member": "Ge_Se", "HSE06": 2.66, "r²SCAN+rVV10": 2.64, "rev-vdW-DF2": 2.43}, {"member": "As_Se", "HSE06": 1.73, "r²SCAN+rVV10": 1.62, "rev-vdW-DF2": 1.57}, {"member": "Br_Se", "note": "A carrier spreads over the cell, so this value depends on the cell's size. In r²SCAN+rVV10 it moves by +0.23 eV from Γ to the zone's boundary.", "HSE06": 1.63, "r²SCAN+rVV10": 1.46, "rev-vdW-DF2": 1.45}, {"member": "Sb_Se", "note": "In r²SCAN+rVV10 and rev-vdW-DF2 a carrier spreads over the cell, unlike in HSE06.", "HSE06": 2.32, "r²SCAN+rVV10": 2.2, "rev-vdW-DF2": 2.09}, {"member": "Te_Se", "HSE06": 0.61, "r²SCAN+rVV10": 0.65, "rev-vdW-DF2": 0.61}, {"member": "I_Se", "note": "A carrier spreads over the cell, so this value depends on the cell's size. In r²SCAN+rVV10 it moves by +0.23 eV from Γ to the zone's boundary.", "HSE06": 2.06, "r²SCAN+rVV10": 1.95, "rev-vdW-DF2": 1.89}, {"member": "W_Se", "HSE06": 6.01, "r²SCAN+rVV10": 6.02, "rev-vdW-DF2": 5.71}, {"member": "Au_Se", "HSE06": 3.48, "r²SCAN+rVV10": 3.55, "rev-vdW-DF2": 3.24}], "agreement": {"margin": 0.1, "all methods": {"on_each_member's_sign": {"agree": 18, "disagree": 0, "too_close_to_tell": 1}, "on_each_pair's_order": {"agree": 157, "disagree": 1, "too_close_to_tell": 13}}, "r²SCAN+rVV10 against HSE06": {"on_each_member's_sign": {"agree": 18, "disagree": 0, "too_close_to_tell": 1}, "on_each_pair's_order": {"agree": 160, "disagree": 0, "too_close_to_tell": 11}, "mean_difference": -0.135, "mean_absolute_difference_as_percent_of_the_mean_size": 6.6, "mean_absolute_difference_in_changes_between_members_as_percent_of_their_mean_size": 10.0}, "rev-vdW-DF2 against HSE06": {"on_each_member's_sign": {"agree": 18, "disagree": 0, "too_close_to_tell": 1}, "on_each_pair's_order": {"agree": 160, "disagree": 1, "too_close_to_tell": 10}, "mean_difference": -0.255, "mean_absolute_difference_as_percent_of_the_mean_size": 11.4, "mean_absolute_difference_in_changes_between_members_as_percent_of_their_mean_size": 9.2}}}, {"quantity": "the (+1/0) level, in eV above the middle of each method's own gap", "methods_and_checks": ["Plane-wave DFT, of single defects or pairs in free-standing monolayers, in cells of 72 to 252 sites at Γ, with no spin–orbit coupling. Each charge's lowest shape and spin was searched for, and charged cells are corrected to a lone defect. HSE06, r²SCAN+rVV10 and rev-vdW-DF2 are relaxed on their own lattices. The screened hybrid, whose exact exchange follows the sheet's screening, is a single point on HSE06's structure. X_Y is X on a site of Y, v a vacancy, ad an adatom and i an interstitial. The levels missed their lab check, by about 15% of the gap against 12 that were measured on substrates, and ordered those no better than chance. HSE06's type of doping was right in 24 of 26 cases. No formation energy was checked against a measurement."], "members": [{"member": "v_Se", "note": "No such level was found in or near the gap."}, {"member": "H_Se", "note": "HSE06's gap is 1.49 eV.", "HSE06": -0.47, "screened hybrid": -0.44, "r²SCAN+rVV10": -0.47, "rev-vdW-DF2": -0.37}, {"member": "B_Se", "note": "HSE06's gap is 1.49 eV.", "HSE06": -0.89, "screened hybrid": -0.87, "r²SCAN+rVV10": -0.85, "rev-vdW-DF2": -0.77}, {"member": "C_Se", "note": "No such level was found in or near the gap."}, {"member": "N_Se", "note": "HSE06's gap is 1.49 eV.", "HSE06": -0.72, "screened hybrid": -0.68, "r²SCAN+rVV10": -0.63, "rev-vdW-DF2": -0.6}, {"member": "O_Se", "note": "No such level was found in or near the gap."}, {"member": "F_Se", "note": "HSE06's gap is 1.49 eV.", "HSE06": -0.17, "screened hybrid": -0.12, "r²SCAN+rVV10": -0.14, "rev-vdW-DF2": -0.06}, {"member": "Si_Se", "note": "No such level was found in or near the gap."}, {"member": "P_Se", "note": "HSE06's gap is 1.49 eV.", "HSE06": -0.96, "screened hybrid": -0.92, "r²SCAN+rVV10": -0.81, "rev-vdW-DF2": -0.78}, {"member": "S_Se", "note": "No such level was found in or near the gap."}, {"member": "Cl_Se", "note": "HSE06's gap is 1.49 eV. A carrier spreads over the cell, so this is a shallow, band-like level whose depth is mostly set by the cell's size, above all in the screened hybrid. In r²SCAN+rVV10 it moves by +0.24 eV from Γ to the zone's boundary.", "HSE06": 0.28, "screened hybrid": 0.27, "r²SCAN+rVV10": 0.15, "rev-vdW-DF2": 0.17}, {"member": "Ge_Se", "note": "HSE06's gap is 1.49 eV. The defect overlaps its images, so this value depends on the cell's size.", "HSE06": -0.99}, {"member": "As_Se", "note": "HSE06's gap is 1.49 eV. The defect overlaps its images, so this value depends on the cell's size.", "HSE06": -1.0, "screened hybrid": -0.94}, {"member": "Br_Se", "note": "HSE06's gap is 1.49 eV. A carrier spreads over the cell, so this is a shallow, band-like level whose depth is mostly set by the cell's size, above all in the screened hybrid. In r²SCAN+rVV10 it moves by +0.23 eV from Γ to the zone's boundary.", "HSE06": 0.28, "screened hybrid": 0.27, "r²SCAN+rVV10": 0.16, "rev-vdW-DF2": 0.17}, {"member": "Sb_Se", "note": "No such level was found in or near the gap."}, {"member": "Te_Se", "note": "No such level was found in or near the gap."}, {"member": "I_Se", "note": "HSE06's gap is 1.49 eV. A carrier spreads over the cell, so this is a shallow, band-like level whose depth is mostly set by the cell's size, above all in the screened hybrid. In r²SCAN+rVV10 it moves by +0.22 eV from Γ to the zone's boundary.", "HSE06": 0.29, "screened hybrid": 0.27, "r²SCAN+rVV10": 0.16, "rev-vdW-DF2": 0.18}, {"member": "W_Se", "note": "HSE06's gap is 1.49 eV.", "HSE06": -0.45, "screened hybrid": -0.34, "r²SCAN+rVV10": -0.37, "rev-vdW-DF2": -0.41}, {"member": "Au_Se", "note": "HSE06's gap is 1.49 eV.", "HSE06": -0.19, "screened hybrid": -0.18, "r²SCAN+rVV10": -0.22, "rev-vdW-DF2": -0.18}], "agreement": {"margin": 0.1, "all methods": {"on_each_member's_sign": {"agree": 10, "disagree": 0, "too_close_to_tell": 1}, "on_each_pair's_order": {"agree": 47, "disagree": 0, "too_close_to_tell": 8}}, "screened hybrid against HSE06": {"on_each_member's_sign": {"agree": 11, "disagree": 0}, "on_each_pair's_order": {"agree": 47, "disagree": 0, "too_close_to_tell": 8}, "mean_difference": 0.0291, "mean_absolute_difference_as_percent_of_the_mean_size": 7.0, "mean_absolute_difference_in_changes_between_members_as_percent_of_their_mean_size": 7.3}, "r²SCAN+rVV10 against HSE06": {"on_each_member's_sign": {"agree": 10, "disagree": 0}, "on_each_pair's_order": {"agree": 39, "disagree": 0, "too_close_to_tell": 6}, "mean_difference": -0.002, "mean_absolute_difference_as_percent_of_the_mean_size": 17.0, "mean_absolute_difference_in_changes_between_members_as_percent_of_their_mean_size": 20.7}, "rev-vdW-DF2 against HSE06": {"on_each_member's_sign": {"agree": 9, "disagree": 0, "too_close_to_tell": 1}, "on_each_pair's_order": {"agree": 39, "disagree": 0, "too_close_to_tell": 6}, "mean_difference": 0.035, "mean_absolute_difference_as_percent_of_the_mean_size": 21.5, "mean_absolute_difference_in_changes_between_members_as_percent_of_their_mean_size": 22.4}}}, {"quantity": "the (0/-1) level, in eV above the middle of each method's own gap", "methods_and_checks": ["Plane-wave DFT, of single defects or pairs in free-standing monolayers, in cells of 72 to 252 sites at Γ, with no spin–orbit coupling. Each charge's lowest shape and spin was searched for, and charged cells are corrected to a lone defect. HSE06, r²SCAN+rVV10 and rev-vdW-DF2 are relaxed on their own lattices. The screened hybrid, whose exact exchange follows the sheet's screening, is a single point on HSE06's structure. X_Y is X on a site of Y, v a vacancy, ad an adatom and i an interstitial. The levels missed their lab check, by about 15% of the gap against 12 that were measured on substrates, and ordered those no better than chance. HSE06's type of doping was right in 24 of 26 cases. No formation energy was checked against a measurement."], "members": [{"member": "v_Se", "note": "HSE06's gap is 1.49 eV.", "HSE06": 0.71, "screened hybrid": 0.72, "r²SCAN+rVV10": 0.7, "rev-vdW-DF2": 0.78}, {"member": "H_Se", "note": "HSE06's gap is 1.49 eV.", "HSE06": 0.66, "screened hybrid": 0.67, "r²SCAN+rVV10": 0.64, "rev-vdW-DF2": 0.71}, {"member": "B_Se", "note": "HSE06's gap is 1.49 eV.", "HSE06": -0.05, "screened hybrid": -0.01, "r²SCAN+rVV10": -0.02, "rev-vdW-DF2": -0.02}, {"member": "C_Se", "note": "HSE06's gap is 1.49 eV.", "HSE06": 0.63, "screened hybrid": 0.59, "r²SCAN+rVV10": 0.57, "rev-vdW-DF2": 0.6}, {"member": "N_Se", "note": "HSE06's gap is 1.49 eV.", "HSE06": 0.17, "screened hybrid": 0.18, "r²SCAN+rVV10": 0.19, "rev-vdW-DF2": 0.2}, {"member": "O_Se", "note": "No such level was found in or near the gap."}, {"member": "F_Se", "note": "No such level was found in or near the gap."}, {"member": "Si_Se", "note": "HSE06's gap is 1.49 eV.", "HSE06": 0.69, "screened hybrid": 0.64, "r²SCAN+rVV10": 0.63, "rev-vdW-DF2": 0.67}, {"member": "P_Se", "note": "HSE06's gap is 1.49 eV.", "HSE06": -0.01, "screened hybrid": 0.02, "r²SCAN+rVV10": 0.02, "rev-vdW-DF2": 0.01}, {"member": "S_Se", "note": "No such level was found in or near the gap."}, {"member": "Cl_Se", "note": "No such level was found in or near the gap."}, {"member": "Ge_Se", "note": "HSE06's gap is 1.49 eV.", "HSE06": 0.55, "screened hybrid": 0.5, "r²SCAN+rVV10": 0.5, "rev-vdW-DF2": 0.54}, {"member": "As_Se", "note": "HSE06's gap is 1.49 eV. In r²SCAN+rVV10 with spin–orbit coupling a carrier spreads over the cell, unlike in HSE06.", "HSE06": -0.19, "screened hybrid": -0.16, "r²SCAN+rVV10": -0.11, "rev-vdW-DF2": -0.11}, {"member": "Br_Se", "note": "No such level was found in or near the gap."}, {"member": "Sb_Se", "note": "HSE06's gap is 1.49 eV. In r²SCAN+rVV10, rev-vdW-DF2 and r²SCAN+rVV10 with spin–orbit coupling a carrier spreads over the cell, unlike in HSE06.", "HSE06": -0.26, "screened hybrid": -0.23, "r²SCAN+rVV10": -0.17, "rev-vdW-DF2": -0.17}, {"member": "Te_Se", "note": "No such level was found in or near the gap."}, {"member": "I_Se", "note": "No such level was found in or near the gap."}, {"member": "W_Se", "note": "HSE06's gap is 1.49 eV.", "HSE06": 0.71, "screened hybrid": 0.66, "r²SCAN+rVV10": 0.63, "rev-vdW-DF2": 0.6}, {"member": "Au_Se", "note": "HSE06's gap is 1.49 eV.", "HSE06": 0.62, "screened hybrid": 0.64, "r²SCAN+rVV10": 0.59, "rev-vdW-DF2": 0.65}], "agreement": {"margin": 0.1, "all methods": {"on_each_member's_sign": {"agree": 10, "disagree": 0, "too_close_to_tell": 2}, "on_each_pair's_order": {"agree": 45, "disagree": 0, "too_close_to_tell": 21}}, "screened hybrid against HSE06": {"on_each_member's_sign": {"agree": 10, "disagree": 0, "too_close_to_tell": 2}, "on_each_pair's_order": {"agree": 47, "disagree": 0, "too_close_to_tell": 19}, "mean_difference": -0.000833, "mean_absolute_difference_as_percent_of_the_mean_size": 7.0, "mean_absolute_difference_in_changes_between_members_as_percent_of_their_mean_size": 9.2}, "r²SCAN+rVV10 against HSE06": {"on_each_member's_sign": {"agree": 10, "disagree": 0, "too_close_to_tell": 2}, "on_each_pair's_order": {"agree": 46, "disagree": 0, "too_close_to_tell": 20}, "mean_difference": -0.005, "mean_absolute_difference_as_percent_of_the_mean_size": 10.7, "mean_absolute_difference_in_changes_between_members_as_percent_of_their_mean_size": 15.0}, "rev-vdW-DF2 against HSE06": {"on_each_member's_sign": {"agree": 10, "disagree": 0, "too_close_to_tell": 2}, "on_each_pair's_order": {"agree": 45, "disagree": 0, "too_close_to_tell": 21}, "mean_difference": 0.0192, "mean_absolute_difference_as_percent_of_the_mean_size": 10.9, "mean_absolute_difference_in_changes_between_members_as_percent_of_their_mean_size": 14.4}}}]}